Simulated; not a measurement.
{"formula": "MgF2", "space_group": "P4_2/mnm", "property": "the electronic and static permittivities, Born charges and optical vibrations at Γ", "method": {"name": "the dielectric response, starting from the crystal as relaxed in r²SCANh", "program": "our DFT code", "run_in": "r²SCANh", "as_run": ["Our DFT code calculated the response to a field and the vibrations at Γ by perturbation theory in r²SCANh, for the relaxed crystal."], "by_quantity": ["birefringence: r²SCANh, of the electrons alone, at long wavelengths; in size", "refractive index: r²SCANh, of the electrons alone, at long wavelengths"], "in_general": "Perturbation theory gives the electronic permittivity and, except in most magnets, the Born charges. Where it can't take the ground state's functional, another stands in. Harmonic vibrations give the ions' part. Against measurements, r²SCAN's electronic permittivity was typically 5% off (HSE06's 2%), at worst 31% high or 66% low, and the top frequency 3%. Across 120 crystals, r²SCAN's static permittivity was typically 4% off below 20, and 21% above. Our DFT code gives the electrons' response and force constants. A repeat uses VASP. Our own scripts take slopes where runs give only forces or Berry phases, impose symmetry and sum rules, find the modes, and apply Gonze and Lee's formulas."}, "notes": ["Our DFT code calculated the response to a field and the vibrations at Γ by perturbation theory in r²SCANh, for the relaxed crystal."], "structure": {"cell": {"a": 4.609, "c": 3.038}, "sites": [["Mg", "2a", 0, 0, 0], ["F", "4f", 0.303, 0.303, 0]], "relaxed_in": "r²SCANh", "starting_structure": "a measured one from the Crystallography Open Database"}, "values": {"electronic_permittivity": 1.92, "static_permittivity": 5.0, "refractive_index": 1.387, "birefringence": 0.012, "lowest_optical_vibration_at_Γ_in_cm⁻¹": 86, "highest_vibration_at_Γ_without_the_longitudinal_shift_in_cm⁻¹": 523, "highest_vibration_at_Γ_with_the_longitudinal_shift_in_cm⁻¹": 630}, "notes_on_the_results": {"notes": ["Electronic permittivity ε∞, with the ions held: 1.91 in the plane of a and b and 1.95 along c, with a mean of 1.92. Well below the gap and above the vibrations, the mean gives a refractive index of 1.387, and the birefringence is 0.012, with the higher index for a field along c.", "Born charges in e, as means over directions: Mg +2.01, F −1.00 (principal values −1.19, −1.04 and −0.79).", "Static permittivity, with the ions free and the cell held: 5.30 in the plane of a and b and 4.55 along c, with a mean of 5.05. Of the 3.12 that the ions add to the mean, 1.37 comes from the vibration at 249 cm⁻¹ (kinetic energy 71% F and 29% Mg), 0.87 from that at 412 cm⁻¹ (61% Mg and 39% F) and 0.78 from that at 465 cm⁻¹ (65% F and 35% Mg). The polar vibrations' mean frequency, weighted by what each adds and taken over inverse squares, is 315 cm⁻¹.", "Optical vibrations at Γ, without the longitudinal shift, in cm⁻¹: 86, 209, 249* (×2), 301 (×2), 303, 412*, 417, 421* (×2), 435, 465* (×2), 523. Those marked * are infrared-active. The lowest one's kinetic energy is 100% F, and the highest one's 100% F. With the field that a long polar wave brings, the highest frequency in any direction is 630 cm⁻¹, and that vibration's kinetic energy is 53% Mg and 47% F."]}, "run_times": {"this_calculation": ["Our DFT code, r²SCANh DFPT Γ-point phonons with their ground state (6 atoms, 128 k-points): 54 s on 16 vCPUs (Intel Xeon).", "Our DFT code, r²SCANh single point (6 atoms, 48 k-points): 3 s on 16 vCPUs (Intel Xeon).", "Our DFT code, r²SCANh DFPT permittivity and Born charges with their ground state (6 atoms, 48 k-points): 14 s on 16 vCPUs (Intel Xeon).", "Together these used 19 vCPU-minutes."]}}